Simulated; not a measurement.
{"formula": "Ta3SBr7", "space_group": "Cm", "property": "second-order optical susceptibility", "method": {"name": "r²SCAN perturbation theory to third order, for the electrons at low frequency with the ions held, on the structure from r²SCAN+rVV10", "program": "The DFT code, with our own scripts for the figures over directions", "known_error": "In our tests on CdTe, ZnGeP₂, GaAs and ZnO, whose gaps in r²SCAN are under 1.5 eV, the largest entries were 1.2, 1.2, 1.35 and 3.2 times those measured with infrared light (ZnO's by Zu et al., arXiv:2304.14532), and a smaller entry was far rougher."}, "notes": ["The response has local fields but no excitons, and keeps r²SCAN's own gap, which is about 1.1 eV on its k-mesh, though a mesh can miss the band edges.", "d is half of χ⁽²⁾, in Voigt's notation with x along a, y along b and z normal to both. Symmetry, and Kleinman's at low frequency, gives the entries that aren't listed, and all change sign in the inverted crystal.", "A powder's d is Kurtz and Perry's root mean square over orientations, which ignores phase matching. The largest d is a size, without its sign.", "The values leave out spin–orbit coupling."], "caution": "The crystal's structure or ground state is in some doubt; see the notes after the results.", "structure": {"cell": {"a": 12.271, "b": 7.081, "c": 8.775, "beta": 133.88}, "sites": [["Ta", "2a", 0, 0, 0], ["Ta", "4b", 0.2015, 0.2007, 0.0014], ["S", "2a", -0.0016, 0, 0.7253], ["Br", "2a", 0.4367, 0, 0.2709], ["Br", "2a", 0.5209, 0, 0.7766], ["Br", "2a", 0.91, 0, 0.2203], ["Br", "4b", 0.1819, 0.2534, 0.2686], ["Br", "4b", 0.2736, 0.2463, 0.7758]], "relaxed_in": "r²SCAN+rVV10", "starting_structure": "a calculated one from the Materials Project"}, "values": {"powder_d_pm_per_V": 28.6, "largest_d_with_pump_and_harmonic_polarised_alike_pm_per_V": 66.8, "light_polarised_for_that_d": "at θ = 4° from z and φ = 180° from x", "d_pm_per_V": {"d33": 66.2, "d31": -13.1, "d11": -11.0, "d13": -6.09, "d12": -3.38, "d32": 0.44}, "refractive_indices_for_light_polarised": {"along z": 2.112, "along a": 2.586, "along b": 2.596}, "miller_ratio_pm_per_V": 0.234}, "ground_state": {"method": "r²SCAN+rVV10", "program": "dft", "energy_above_hull_meV_per_atom": 0, "magnetic_order": "none"}, "notes_on_the_results": {"notes": ["Miller's ratio is the powder's d over the cube of the mean linear susceptibility. The run bounds its own numerical error at 0.08 pm/V in an entry of d.", "The remaining notes are on the crystal's structure and ground state.", "At its size, the gap in r²SCAN+rVV10 is typically 20 to 40% too narrow, by our tests, and can be under half the real one."]}, "run_times": {"this_property": ["r²SCAN DFPT Raman tensors and χ⁽²⁾ with their ground state (11 atoms, 48 k-points, 100-point k-mesh for the density and further k-points of its own for the field's response): 1.9 min on 16 vCPUs (AMD EPYC)."]}}